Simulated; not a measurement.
{"formula": "CaSnV2O8", "space_group": "C2/m", "property": "lattice thermal conductivity", "of": {"temperature_K": 600}, "method": {"name": "the phonons' Boltzmann equation with three-phonon, four-phonon and isotope scattering, and wave-like tunnelling between branches, on forces from r²SCAN", "program": "The DFT code, phono3py 4.13 and FourPhonon 1.3, with our own scripts for the force constants", "known_error": "In our test of r²SCAN near 300 K on 7 crystals with such strongly damped phonons, it was typically a factor of 1.4 from the measured value, and mostly too low."}, "notes": ["The crystal is taken as perfectly ordered, and any mixing of its elements on one kind of site, as in a solid solution, would usually lower the conductivity, and greatly if their masses differ widely.", "The conductivity is a mean over directions, for the perfect lattice as it is at 0 K, whether or not that survives to this temperature.", "The force constants were fitted to the forces in 118 randomly displaced supercells, with Born charges found by perturbation theory with r²SCAN.", "The strongest bonds set the cubic forces' share, which says little of a loosely held atom.", "The carriers' medians are weighted by the heat that each mode carries, and that of the free path needn't be the product of the other two. These medians follow whichever modes still carry the heat, so more scattering can raise them.", "Branches are counted from the lowest at each wavevector.", "The phonons' mesh has 630 wavevectors, and a listed mode's share of the heat is that of all its equivalent wavevectors together. The modes nearest Γ also stand for the longer waves that the mesh misses, so their shares, and those of the lowest frequencies, depend on the mesh. The four-phonon rates are sampled at random, so the lifetime and share of a mode that is scattered mostly that way can be far off.", "Tunnelling between branches is in the conductivity, and is left out of the shares of the heat and of the medians.", "An element's sites are numbered in the order in which the structure lists them.", "Wavevectors q are in the reciprocal axes of the conventional cell.", "The values leave out spin–orbit coupling.", "The remaining notes are on the crystal's structure and ground state.", "In our tests on thirteen oxides of pentavalent V, the gap in r²SCAN was from 13% narrower than the measured one to 30% wider, and more often wider."], "caution": "Some of these results are doubtful; see the notes after them.", "values": {"conductivity_W_per_m_K": 2.5, "conductivity_by_axis_W_per_m_K": {"a": 2.1, "b": 3.3, "c": 2.2}, "principal_conductivities_W_per_m_K": [1.9, 2.3, 3.3], "isotopically_pure_conductivity_W_per_m_K": 2.5, "conductivity_in_100_nm_grains_W_per_m_K": 2.2, "conductivity_by_axis_within_one_100_nm_grain_W_per_m_K": {"a": 1.8, "b": 2.8, "c": 1.9}, "frequency_below_which_heat_is_carried_in_100_nm_grains_cm-1": {"50%": 74, "90%": 355}, "percent_of_heat_by_the_lowest_three_branches_in_100_nm_grains": 65, "lattice_thermal_diffusivity_mm2_per_s": 0.95, "isochoric_heat_capacity_MJ_per_m3_K": 2.65, "heat_carriers": {"median_free_path_nm": 9.7, "median_speed_km_per_s": 2.8, "median_lifetime_ps": 3.0, "percent_of_heat_capacity_that_carries_half_the_heat": 1.0}, "frequency_below_which_heat_is_carried_cm-1": {"50%": 62, "90%": 310}, "percent_of_heat_by_frequency_cm-1": {"0 to 100": 69, "100 to 200": 15, "200 to 300": 5, "300 to 400": 3, "400 to 500": 1, "500 to 600": 0, "600 to 700": 0, "700 to 800": 2, "over 800": 3}, "percent_of_heat_by_branch": {"1": 21, "2": 25, "3": 25, "4": 4, "5": 2, "6": 2, "7 to 36": 21}, "modes_that_carry_the_most_heat": [{"branch": 3, "at": "q = (0, 1/9, 0)", "equivalent_wavevectors": 2, "frequency_cm-1": 46, "speed_km_per_s": 6.8, "lifetime_ps": 14, "percent_of_heat": 4.1}, {"branch": 3, "at": "q = (1/5, 1/9, 0)", "equivalent_wavevectors": 4, "frequency_cm-1": 58, "speed_km_per_s": 6.1, "lifetime_ps": 6.8, "percent_of_heat": 3.2}, {"branch": 3, "at": "q = (1/5, 0, 0)", "equivalent_wavevectors": 2, "frequency_cm-1": 39, "speed_km_per_s": 5.4, "lifetime_ps": 11, "percent_of_heat": 2.5}, {"branch": 3, "at": "q = (0, 1/9, 1/7)", "equivalent_wavevectors": 4, "frequency_cm-1": 59, "speed_km_per_s": 6.0, "lifetime_ps": 5.1, "percent_of_heat": 2.1}, {"branch": 2, "at": "q = (0, 0, 1/7)", "equivalent_wavevectors": 2, "frequency_cm-1": 25, "speed_km_per_s": 3.5, "lifetime_ps": 22, "percent_of_heat": 1.9}, {"branch": 2, "at": "q = (0, 1/9, 1/7)", "equivalent_wavevectors": 4, "frequency_cm-1": 31, "speed_km_per_s": 3.2, "lifetime_ps": 15, "percent_of_heat": 1.8}, {"branch": 2, "at": "q = (0, 1/9, 0)", "equivalent_wavevectors": 2, "frequency_cm-1": 23, "speed_km_per_s": 3.5, "lifetime_ps": 23, "percent_of_heat": 1.7}, {"branch": 1, "at": "q = (0, 1/9, 0)", "equivalent_wavevectors": 2, "frequency_cm-1": 18, "speed_km_per_s": 2.8, "lifetime_ps": 33, "percent_of_heat": 1.6}], "heat_capacity_weighted_anharmonic_linewidth_percent_of_frequency": 4.8, "cubic_forces_at_classical_thermal_displacements_percent_of_harmonic": 21, "four_phonon_percent_of_heat_carrying_phonons_scattering": 17, "tunnelling_percent_of_conductivity": 19}, "structure": {"cell": {"a": 8.543, "b": 5.712, "c": 6.95, "beta": 90}, "sites": [["Ca", "2a", 0, 0, 0], ["Sn", "2c", 0, 0, 0.5], ["V", "4i", 0.3629, 0, 0.7299], ["O", "4i", 0.2358, 0, 0.5437], ["O", "4i", 0.2708, 0, 0.936], ["O", "8j", 0.0236, 0.2418, 0.2816]], "relaxed_in": "r²SCAN", "starting_structure": "a calculated one from the Open Quantum Materials Database"}, "ground_state": {"method": "r²SCAN", "program": "dft", "energy_above_hull_meV_per_atom": 2, "magnetic_order": "none"}, "notes_on_the_results": {"notes": ["The direction of the lowest principal value lies 36° from a.", "The conductivity would be 19% higher without four-phonon scattering, and 1% lower in the relaxation-time approximation.", "Our own correction for the longest sound waves, which phono3py's mesh samples poorly, gives 11% of the conductivity.", "The grains' walls are taken to scatter every phonon. The conductivity in grains includes 0.48 W/(m K) of tunnelling, which was calculated again with the walls' scattering added to the modes' widths. The values by axis within one grain include tunnelling.", "Tunnelling isn't calculated again for the mean values without four-phonon scattering and with one isotope of each element, but is held at 0.48 W/(m K).", "By the fitted force constants, the lowest optical mode at Γ is 99 cm⁻¹, moving the atoms mostly along b, with 50% of its kinetic energy on Ca and 46% on O (26% on O2 and 19% on O3); and the lowest mode of the waves that double the cell, at the zone-boundary point q = (1, 0, 0), is 40 cm⁻¹, with 34% of its kinetic energy on Sn, 33% on O (16% on O2 and 13% on O3) and 25% on Ca. A mode can be low because its atoms are heavy, so these shares needn't show which atom is held most loosely.", "At 600 K its phonons are strongly damped. Heat then also shifts their frequencies, which is left out, and can change the value by a third or more.", "A separate calculation of its harmonic spectrum, by frozen waves, found no imaginary mode at its own wavevectors."]}, "run_times": {"this_property": ["Drawing of randomly displaced supercells: 1 s on 4 vCPUs (AMD EPYC).", "r²SCAN single point, 76 runs: from 12 s (36 atoms, 6 k-points) to 27 s (48 atoms, 2×2×2 k-mesh) on 4 vCPUs (AMD EPYC), summing to 25 min.", "r²SCAN single point, 46 runs: from 8 s (60 atoms, 6 k-points) to 13 s (60 atoms, 2×2×2 k-mesh) on 16 vCPUs (AMD EPYC), summing to 7.9 min.", "r²SCAN DFPT permittivity and Born charges with their ground state (12 atoms, 48 k-points, further k-points of its own for the field's response): 10 s on 16 vCPUs (AMD EPYC).", "phono3py and FourPhonon, phonon Boltzmann transport with three-phonon scattering and randomly sampled four-phonon processes, after a fit of force constants to given forces (12 atoms, 630 three-phonon q-points): 6.4 min on 16 vCPUs (Intel Xeon).", "Together these used 5.5 vCPU-hours."]}}